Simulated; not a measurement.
{"formula": "Hg2GeO4", "space_group": "Fddd", "property": "Seebeck coefficient against doping and temperature", "of": {"carriers": "holes"}, "method": {"name": "Boltzmann equation at a constant relaxation time, on r²SCAN's bands with spin–orbit coupling", "program": "The DFT code and BoltzTraP2 26.3.1", "known_error": "In our only tests with gaps over 1 eV in r²SCAN, on three oxides and TiCoSb, whose gaps reach 2.2 eV, it fell short of all 14 measured coefficients, typically by a third."}, "notes": ["BoltzTraP2 interpolated the bands from 240 k-points that symmetry leaves distinct, and misses further points near the edges by about 1 meV.", "Each mass is that of one parabolic band with as many holes and the same conductivity or Seebeck coefficient.", "The values without an axis are for grains of all orientations side by side.", "While one sign of carrier conducts, the coefficient depends on how the relaxation time changes with energy, and not on its length. The second set of values has scattering in proportion to the density of states, which in doped crystals missed measurements by more, nearly always falling short, and sometimes had the wrong sign.", "Doping only moves the Fermi level in the static crystal's bands, which is crude at 10²¹ per cm³. Phonon drag and polarons are left out, and whether the crystal can be so doped or so heated isn't calculated.", "The remaining notes are on the crystal's structure and ground state.", "The gap in r²SCAN is typically 20 to 30% too narrow, by our tests."], "caution": "Some of these results are doubtful; see the notes after them.", "values": {"net_doping_per_cm3": [1e+18, 1e+19, 1e+20, 1e+21], "seebeck_coefficient_microvolt_per_K": {"300 K": [787, 588, 391, 197], "600 K": [841, 643, 444, 246], "900 K": [856, 668, 469, 270]}, "seebeck_coefficient_with_scattering_by_density_of_states_microvolt_per_K": {"300 K": [685, 487, 294, 136], "600 K": [812, 614, 416, 228], "900 K": [308, 660, 469, 274]}, "seebeck_coefficient_by_axis_microvolt_per_K": {"a": {"300 K": [786, 588, 390, 193], "600 K": [841, 643, 444, 246], "900 K": [863, 671, 472, 273]}, "b": {"300 K": [770, 572, 375, 188], "600 K": [842, 644, 446, 249], "900 K": [856, 669, 470, 272]}, "c": {"300 K": [798, 600, 402, 207], "600 K": [841, 642, 444, 244], "900 K": [845, 663, 465, 265]}}, "conductivity_over_relaxation_time_1e18_per_ohm_m_s": {"300 K": [0.007, 0.07, 0.69, 6.3], "600 K": [0.0049, 0.049, 0.48, 4.6], "900 K": [0.0039, 0.039, 0.39, 3.8]}, "conductivity_over_relaxation_time_by_axis_1e18_per_ohm_m_s": {"a": {"300 K": [0.0096, 0.096, 0.95, 8.7], "600 K": [0.0066, 0.066, 0.66, 6.3], "900 K": [0.0053, 0.053, 0.53, 5.1]}, "b": {"300 K": [0.0044, 0.044, 0.43, 3.7], "600 K": [0.0029, 0.029, 0.29, 2.7], "900 K": [0.0024, 0.023, 0.23, 2.3]}, "c": {"300 K": [0.007, 0.07, 0.7, 6.6], "600 K": [0.0051, 0.051, 0.51, 4.9], "900 K": [0.0041, 0.04, 0.4, 3.9]}}, "undoped_seebeck_coefficient_microvolt_per_K": {"900 K": -761}, "undoped_seebeck_coefficient_with_scattering_by_density_of_states_microvolt_per_K": {"900 K": -837}, "undoped_seebeck_coefficient_by_axis_microvolt_per_K": {"a": {"900 K": -672}, "b": {"900 K": -770}, "c": {"900 K": -802}}, "undoped_conductivity_over_relaxation_time_1e18_per_ohm_m_s": {"900 K": 0.0012}, "undoped_conductivity_over_relaxation_time_by_axis_1e18_per_ohm_m_s": {"a": {"900 K": 0.00093}, "b": {"900 K": 0.00074}, "c": {"900 K": 0.0019}}, "undoped_carriers_of_each_sign_per_cm3": {"900 K": 1.8e+16}, "fermi_level_below_the_valence_band_top_eV": {"300 K": [-0.17, -0.11, -0.05, 0.02], "600 K": [-0.4, -0.28, -0.16, -0.04], "900 K": [-0.65, -0.47, -0.29, -0.1]}, "conductivity_mass_in_electron_masses": {"300 K": [4.0, 4.0, 4.1, 4.4], "600 K": [5.8, 5.8, 5.8, 6.1], "900 K": [7.2, 7.2, 7.2, 7.5]}, "seebeck_mass_in_electron_masses": {"300 K": [9.7, 9.7, 9.7, 9.4], "600 K": [7.4, 7.4, 7.4, 7.1], "900 K": [6.0, 6.0, 6.0, 5.7]}, "highest_power_factor_over_relaxation_time_1e10_W_per_m_K2_s": {"300 K": 25, "600 K": 28, "900 K": 27}, "doping_at_that_power_factor_per_cm3": {"300 K": 1e+21, "600 K": 1e+21, "900 K": 1e+21}, "seebeck_coefficient_at_that_power_factor_microvolt_per_K": {"300 K": 197, "600 K": 246, "900 K": 270}, "gap_of_these_bands_eV": 1.56}, "structure": {"origin_choice": 2, "cell": {"a": 6.686, "b": 10.81, "c": 11.49}, "sites": [["Hg", "16f", 0.125, 0.4481, 0.125], ["Ge", "8a", 0.125, 0.125, 0.125], ["O", "32h", 0.0191, 0.272, 0.4589]], "relaxed_in": "r²SCAN", "starting_structure": "a measured one from the Crystallography Open Database"}, "ground_state": {"method": "r²SCAN", "program": "dft", "energy_above_hull_meV_per_atom": 2, "magnetic_order": "none"}, "notes_on_the_results": {"notes": ["The undoped crystal's own electrons and holes change the coefficient by 10 μV/K or more up to 10¹⁸ per cm³ at 900 K, and the second set's often at heavier doping and lower temperature too. Those values hang on the gap, and on giving electrons and holes the same relaxation time. r²SCAN usually makes a gap too narrow. HSE06 gives these bands a gap of 2.47 eV.", "The bands have a gap of 1.56 eV, against a gap of 1.58 eV without spin–orbit coupling.", "Within 0.3 eV of their top, the valence bands have maxima at a point near k = (0.72, 0, 0) (2 valleys), at Γ (one valley, 0.03 eV lower), at the zone-boundary point k = (0, 1, 0) (one valley, 0.06 eV lower), at a point near k = (0.5, 0, 0) (2 valleys, 0.09 eV lower) and further off at other points. Here k is in the reciprocal axes of the conventional cell. Valleys with a barrier of under 15 meV between them count as one.", "The undoped values hang on the gap, and the coefficient above all on the assumption that electrons and holes have the same relaxation time. At 900 K they hold only for a perfect crystal, since a real one's defects can outnumber so few carriers. At 900 K the coefficient can be tens of μV/K off, since the sums count no state over 18 kT from the Fermi level. At 300 and 600 K the gap is too wide for the sums to give them.", "The highest power factor is sought among the dopings of 10¹⁷ to 10²¹ per cm³ that give the coefficient the carriers' own sign, and leave the Fermi level within 0.5 eV of the gap. At 300, 600 and 900 K it is still rising at one of those limits."]}, "run_times": {"this_property": ["r²SCAN+SOC single point with band energies, 3 runs (14 atoms, 45 k-points): from 27 s (bands at 56 k-points) to 75 s (bands at 170 k-points) on 16 vCPUs (Intel Xeon), summing to 2.2 min.", "BoltzTraP2, band interpolation and Boltzmann transport (14 atoms, 10 bands, 240 irreducible k-points): 6 s on 4 vCPUs (AMD EPYC).", "BoltzTraP2, band interpolation and search for valleys (14 atoms, 10 bands, 240 irreducible k-points): 3 s on 4 vCPUs (AMD EPYC).", "Together these used 35 vCPU-minutes."]}}